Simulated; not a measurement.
{"formula": "Bi3Sb", "space_group": "Pmm2", "property": "electric field gradients and quadrupole couplings", "method": {"name": "r²SCAN+rVV10", "program": "dft", "known_error": "In our tests on 74 crystals, 83 quadrupole couplings of various elements lay typically 10% from the measured ones, and within 25% four times in five, though small ones can be far off."}, "notes": ["The gradients are for atoms at rest. Vzz is the tensor's principal value of largest size. A coupling is the size of eQVzz/h, for the isotope's tabulated quadrupole moment Q (Stone, IAEA, INDC(NDS)-0833, 2021, and for Bi arXiv:2503.19488). A site's number counts its element's sites in the structure's order. The gradients are calculated with harder PAW data than usual, which can change the gradients at elements other than Bi by about a tenth.", "Spin–orbit coupling is left out, which can move the gradients at and beside Bi and Sb. In our tests it moved some heavy elements' by next to nothing, and Bi's in Bi₂Se₃ by over half."], "caution": "Some of these results are doubtful; see the notes after them.", "structure": {"cell": {"a": 4.44, "b": 6.392, "c": 4.836}, "sites": [["Bi", "1a", 0, 0, 0], ["Bi", "1b", 0, 0.5, 0.0867], ["Bi", "1c", 0.5, 0, 0.5739], ["Sb", "1d", 0.5, 0.5, 0.4958]], "relaxed_in": "r²SCAN+rVV10", "starting_structure": "a calculated one from the Alexandria database"}, "values": {"sites": {"Bi1": {"Vzz_1e21_V_per_m2": 3.8, "asymmetry": 0.53, "Vzz_axis": "along a", "isotope": "209Bi", "quadrupole_coupling_size_MHz": 38.8, "highest_NQR_line_MHz": 6.31}, "Bi2": {"Vzz_1e21_V_per_m2": 6.47, "asymmetry": 0.47, "Vzz_axis": "along a", "isotope": "209Bi", "quadrupole_coupling_size_MHz": 66.0, "highest_NQR_line_MHz": 10.8}, "Bi3": {"Vzz_1e21_V_per_m2": 18.9, "asymmetry": 0.17, "Vzz_axis": "along b (towards a neighbouring Sb)", "isotope": "209Bi", "quadrupole_coupling_size_MHz": 193, "highest_NQR_line_MHz": 32.0}, "Sb": {"Vzz_1e21_V_per_m2": 4.64, "asymmetry": 0.57, "isotope": "121Sb", "quadrupole_coupling_size_MHz": 61.0, "highest_NQR_line_MHz": 17.3}}}, "ground_state": {"method": "r²SCAN+rVV10", "program": "dft", "energy_above_hull_meV_per_atom": 13, "magnetic_order": "none"}, "notes_on_the_results": {"notes": ["By Löwdin's projections, Bi1's p orbital along the axis of Vzz holds 1.02 electrons, and the two across it 1.06 each on average; Bi2's p orbital along the axis of Vzz holds 0.97 electrons, and the two across it 1.02 each on average; Bi3's p orbital along the axis of Vzz holds 0.99 electrons, and the two across it 1.03 each on average. These counts move charge from anions to cations, so they compare only between sites with like neighbours, and to about 0.03 electron. In our tests an imbalance of under 0.2 electron followed the gradient poorly.", "At Sb, a coarser mesh of k-points may change the gradient by up to a quarter, or by 0.04 × 10²¹ V/m² where it is small."]}, "run_times": {"this_property": ["r²SCAN+rVV10 single point with electric field gradients, 2 runs (4 atoms, 800 eV cutoff): 31 s (2,808 k-points) and 72 s (7,344 k-points) on 16 vCPUs (AMD EPYC).", "r²SCAN+rVV10 single point (4 atoms, 1,540 k-points): 12 s on 16 vCPUs (AMD EPYC).", "Together these used 31 vCPU-minutes."]}}